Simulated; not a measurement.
{"formula": "BaNi2Al5", "space_group": "Immm", "property": "surface energy and work function", "of": {"face": "(1 0 0)", "termination": "BaNi2Al5, with BaNi2Al5 at 2.03 Å beneath it as cut"}, "method": {"name": "r²SCAN on a slab", "program": "dft", "known_error": "In our r²SCAN tests, work functions were 0.2 eV too low on average and up to 0.7 (37 faces of 16 crystals), and five elements' mean surface energies within 21% of measurement; compounds' are untested."}, "notes": ["The slab has no spin, so any moment that Ni would take up at the face is left out.", "The surface stress is rough: in our test on one face of a metal, it went from 0.8 to 1.9 N/m with the mesh and the thickness.", "The slab is bare and stoichiometric. A learned potential (PET-OMat) chose its cut and starting positions, from which r²SCAN relaxed it. A reconstruction may have been missed, and no other thickness was tried."], "structure": {"cell": {"a": 4.055, "b": 7.091, "c": 10.188}, "sites": [["Ba", "2a", 0, 0, 0], ["Ni", "4j", 0.5, 0, 0.2753], ["Al", "2d", 0.5, 0, 0.5], ["Al", "8l", 0, 0.1869, 0.3298]], "relaxed_in": "r²SCAN", "starting_structure": "a calculated one from the Alexandria database", "slab": {"atoms": 48, "thickness_A": 12.2, "surface_cell": {"a": 7.09, "b": 10.19, "gamma": 90.0}}}, "values": {"surface_energy_J_per_m2": 1.35, "work_function_eV": 3.83, "tensile_surface_stress_averaged_over_directions_N_per_m": 1.4, "outer_atoms_move_out_from_slab_middle_A": {"Al": {"least": -0.27, "greatest": -0.1}, "Ba": 0.33, "Ni": -0.14}}, "ground_state": {"method": "r²SCAN", "program": "dft", "energy_above_hull_meV_per_atom": 30, "magnetic_order": "none"}, "notes_on_the_results": {"notes": ["The cut breaks 16.6 Al–Al (2.75 to 2.98 Å), 11.1 Ba–Al (3.47 Å), 11.1 Ni–Al (2.48 Å), 5.5 Ba–Ni (3.46 Å) and 2.8 Ba–Ba (4.06 Å) bonds per nm², for the two new faces together."]}, "run_times": {"this_property": ["The learned potential PET-OMat, first guess at the structure, which DFT may not use (8 atoms): 9 s on 4 vCPUs (AMD EPYC).", "The learned potential PET-OMat, screening and relaxations of candidate slabs, 3 runs (at most 112 atoms): from 28 s (1 face) to 4.2 min (13 faces) on 16 vCPUs, summing to 5.8 min.", "r²SCAN relaxation in a fixed cell, 4 runs (cell with vacuum, 5 steps): from 29 s (48 atoms, 24 k-points) to 80 s (32 atoms, 36 k-points) on 16 vCPUs, summing to 4.2 min.", "r²SCAN single point, 8 runs: from 12 s (8 atoms, 1,536 k-points) to 1.8 min (48 atoms, 63 k-points, cell with vacuum) on 16 vCPUs, summing to 7.7 min.", "Together these used 4.7 vCPU-hours.", "These runs were for 4 cuts of its faces together."]}}